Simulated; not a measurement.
{"formula": "Y5NS5", "space_group": "C2/m", "property": "optical response and colour of a metal", "method": {"name": "r²SCAN", "program": "dft", "known_error": "In our tests on 21 metals, its reflectance near 633 nm missed the measured one by 4 percentage points in the median, but by 19 to 28 in copper, TiN and AuAl₂, and in an earlier test by 38 in VN."}, "notes": ["The spectrum is that of independent particles, without local fields or spin–orbit coupling. The free electrons' damping isn't calculated, but taken as 0.1 eV. The transitions between bands are smeared by 0.1 eV, and their lifetimes, which would smooth peaks and dips, are left out.", "A reflectance is a flat surface's at normal incidence, and the colour is that of its mirror reflection in daylight. They and ε are means over polarisations. The film is free-standing and has that mean ε, and the sunlight is AM1.5G. The sphere is far smaller than the wavelength, and a value for a range is a mean over photon energy. The dip is the lowest clear local minimum from 390 to 750 nm, and its place is only rough.", "The lowest plasmon is taken as the first energy at which ε₁ rises through zero with an ε₂ under 2, or under 5 if that zero is sharp. The strongest peak of energy loss can lie far higher."], "values": {"unscreened_plasma_energy_of_free_electrons_eV": 3.84, "least_unscreened_plasma_energy_over_polarisations_eV": 3.38, "polarisation_of_plasmon_and_onset": "in the direction in which the crystal conducts best", "lowest_plasmon_eV": 1.78, "interband_onset_eV": null, "width_of_clear_window_above_plasmon_eV": 1.32, "reflectance_percent": {"450 nm": 13, "550 nm": 6, "633 nm": 11, "650 nm": 13}, "permittivity_at_633_nm": {"ε1": 0.83, "ε2": 1.4}, "dip_in_reflectance": {"wavelength_nm": 570, "reflectance_percent": 6}, "interband_ε2": {"0.5 eV": 1.7, "0.75 eV": 3.6, "1 eV": 4.6, "1.25 eV": 3.6, "1.5 eV": 3.2, "2 eV": 1.1, "3 eV": 1.0, "5 eV": 6.0}, "colour_CIELAB": {"L*": 33, "a*": 13, "b*": -17, "C*": 21}, "sunlight_absorbed_by_an_opaque_piece_percent": 61, "daylight_through_a_10_nm_film_percent": 90, "width_of_hyperbolic_range_eV": 0.0, "absorption_of_a_small_sphere_in_water_um2_per_um3": {"400 to 700 nm": 7.5, "700 to 1350 nm": 28}, "mean_interband_ε2_from_800_to_2500_nm": 3.5}, "structure": {"cell": {"a": 12.162, "b": 5.422, "c": 7.582, "beta": 108.52}, "sites": [["Y", "2a", 0, 0, 0], ["Y", "4i", 0.3451, 0, 0.6853], ["Y", "4i", 0.3513, 0, 0.1589], ["N", "2b", 0, 0.5, 0], ["S", "2d", 0, 0.5, 0.5], ["S", "4i", 0.1675, 0, 0.8343], ["S", "4i", 0.1743, 0, 0.331]], "relaxed_in": "r²SCAN", "starting_structure": "a calculated one from the Alexandria database"}, "ground_state": {"method": "r²SCAN", "program": "dft", "energy_above_hull_meV_per_atom": 68, "magnetic_order": "none"}, "notes_on_the_results": {"notes": ["The free electrons' plasma energy is 3.84 eV (4.3 along b, 3.8 at 46° from c and 3.4 at 27° from a). The plasmon is given for light polarised in the direction in which the crystal conducts best. With the transitions between bands, the lowest plasmon lies at 1.78 eV, where that polarisation's ε₁ rises through zero and ε₂, with the free electrons' part, is 0.64.", "Up to 8 eV, the mean ε₂ of the transitions between bands has a local peak of 5.0 at 1.1 eV. For light polarised in the direction in which the crystal conducts best, the ε₂ of the transitions between bands is already over 1 at 0.3 eV, the lowest energy that is looked at, so no onset is given. But it falls under 1 higher up. Counting only energies below 5 eV, it stays there longest from 0.48 eV, and that stretch ends at 3.10 eV. It stays under 1 from the plasmon up to 3.10 eV, which is a clear window of 1.32 eV.", "At 633 nm, by axis, ε is −0.21 + 2.1i at 34° from c, 1.2 + 0.56i along b and 1.5 + 1.6i at 53° from a. Depending on the polarisation, the reflectance runs from 2 to 23%, a contrast of 21 points.", "Between 0.5 and 5 eV, a small sphere of it in water absorbs with its most prominent peak at 1.43 eV, where its cross-section for each volume is 65 μm² per μm³ and ε is −3.4 + 1.1i for the polarisation that absorbs most. The sphere's plasmon needs ε₁ near −3.5 and a small ε₂.", "From 1.69 eV to 1.99 eV, ε₁ is negative for one polarisation and positive for another, and that is the widest of several such stretches. But to count as hyperbolic it has to be larger in size than ε₂ in both, and no such range is 0.05 eV wide. Within that stretch it comes nearest at 1.82 eV, where ε is −1.2 + 2.8i at 34° from c and 0.33 + 0.61i along b."]}, "run_times": {"this_property": ["r²SCAN single point with independent-particle optics (11 atoms, 240 k-points, 120-point k-mesh for the optics, 140 bands, k·p interpolation between the k-points): 44 s on 16 vCPUs (Intel Xeon)."]}}